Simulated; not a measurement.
{"series": "The residual resistivity of NbSi2 (C40) with defects, about 12 for each 100 of all the crystal's sites", "what_changes": "the defect", "about": "These values are gathered from the members' own records, and the series may have further members that aren't given here. A pair of members is compared in the methods that have both. The methods disagree on it if two put it in opposite orders, each by more than any stated margin, and it's otherwise too close to tell if one is within that margin. Signs are counted likewise. A percentage is null where the mean size is within the margin. Agreement between methods doesn't show that they're right.", "quantities": [{"quantity": "the residual resistivity, in µΩ·cm", "methods_and_checks": [{"for": ["Nb on sites of Si", "Si on sites of Nb", "vacancies on sites of Nb", "vacancies on sites of Si"], "about": "The Kubo–Greenwood formula on plane-wave DFT in VASP, with our own extrapolation from an added scattering rate η to none, in three random supercells of about 200 sites, with their atoms at rest after relaxations by a learned potential and then PBEsol. The cells' scatter leaves a value unsure by several per cent or more, in all the methods alike, so close members' order is unsure. We didn't calculate whether a crystal would hold so much disorder. We compared about 680 of our results with about 3 defects for each 100 sites, in PBEsol, with the dilute limit by another method and program, which they needn't match exactly. In hosts with ample carriers, about 530 defects with no spin gave a median of 0.99 times that limit, with four fifths between 0.78 and 1.22 times, and all between 0.3 and 2.5. Another 70 weak scatterers, whose limit is under 5 µΩ·cm, gave 0.8 to 2.3 times, and 34 that were run with spin 0.2 to 1.9. In semimetals and other hosts with few carriers, 46 gave 0.1 to 3.3 times. That leaves out the cases that we call unresolved and ten whose guests lay in another place, and no larger amount was compared. The functionals share these errors, so their spread is no bound on them. This method narrowly passed its lab check on crystals. r²SCAN (or PBEsol, for three with moments) was off by a factor of 1.32 on average, where our limit for passing is 1.35, against the measured residual resistivities of 21 crystals with 2 to 26% of vacancies or solutes. It gave 0.6 to 1.3 times the measured value, but 3.5 times for one nitride whose perfect crystal is unstable. It put in the right order all ten pairs that differ only in amount, and whose measured values differ by over 20%. None had interstitials or exchanged atoms, and none was of NiAl, TiN, Ru, Mo, Rh or Ir."}, {"for": ["O between the sites"], "about": "The Kubo–Greenwood formula on plane-wave DFT in VASP, with our own extrapolation from an added scattering rate η to none, in three random supercells of about 200 sites, with their atoms at rest after relaxations by a learned potential and then PBEsol. That potential alone chose the place between the sites. The cells' scatter leaves a value unsure by several per cent or more, in all the methods alike, so close members' order is unsure. We didn't calculate whether a crystal would hold so much disorder. We compared about 680 of our results with about 3 defects for each 100 sites, in PBEsol, with the dilute limit by another method and program, which they needn't match exactly. In hosts with ample carriers, about 530 defects with no spin gave a median of 0.99 times that limit, with four fifths between 0.78 and 1.22 times, and all between 0.3 and 2.5. Another 70 weak scatterers, whose limit is under 5 µΩ·cm, gave 0.8 to 2.3 times, and 34 that were run with spin 0.2 to 1.9. In semimetals and other hosts with few carriers, 46 gave 0.1 to 3.3 times. That leaves out the cases that we call unresolved and ten whose guests lay in another place, and no larger amount was compared. The functionals share these errors, so their spread is no bound on them. This method narrowly passed its lab check on crystals. r²SCAN (or PBEsol, for three with moments) was off by a factor of 1.32 on average, where our limit for passing is 1.35, against the measured residual resistivities of 21 crystals with 2 to 26% of vacancies or solutes. It gave 0.6 to 1.3 times the measured value, but 3.5 times for one nitride whose perfect crystal is unstable. It put in the right order all ten pairs that differ only in amount, and whose measured values differ by over 20%. None had interstitials or exchanged atoms, and none was of NiAl, TiN, Ru, Mo, Rh or Ir."}], "members": [{"member": "Nb on sites of Si", "r²SCAN": 200.0, "PBEsol": 193.0, "LDA": 192.0}, {"member": "O between the sites", "r²SCAN": 296.0, "PBEsol": 281.0, "LDA": 280.0}, {"member": "Si on sites of Nb", "note": "In the relaxation up to 23% of a cell's atoms on sites moved by over 0.6 Å, so the lattice has partly rebuilt itself, and the name says only how it began.", "r²SCAN": 190.0, "PBEsol": 180.0, "LDA": 181.0}, {"member": "vacancies on sites of Nb", "r²SCAN": 207.0, "PBEsol": 199.0, "LDA": 199.0}, {"member": "vacancies on sites of Si", "note": "In the relaxation up to 14 of a cell's atoms on sites moved by over 0.6 Å, so many of its defects may have changed their form, and the name says only how they began. A relaxation stopped early, with forces of up to 0.13 eV/Å and pressures of up to 0.2 GPa.", "r²SCAN": 202.0, "PBEsol": 193.0, "LDA": 193.0}], "agreement": {"margin": 2.0, "all methods": {"on_each_member's_sign": {"agree": 5, "disagree": 0}, "on_each_pair's_order": {"agree": 9, "disagree": 0, "too_close_to_tell": 1}}, "PBEsol against r²SCAN": {"on_each_member's_sign": {"agree": 5, "disagree": 0}, "on_each_pair's_order": {"agree": 9, "disagree": 0, "too_close_to_tell": 1}, "mean_difference": -9.8, "mean_absolute_difference_as_percent_of_the_mean_size": 4.5, "mean_absolute_difference_in_changes_between_members_as_percent_of_their_mean_size": 8.2}, "LDA against r²SCAN": {"on_each_member's_sign": {"agree": 5, "disagree": 0}, "on_each_pair's_order": {"agree": 9, "disagree": 0, "too_close_to_tell": 1}, "mean_difference": -10.0, "mean_absolute_difference_as_percent_of_the_mean_size": 4.6, "mean_absolute_difference_in_changes_between_members_as_percent_of_their_mean_size": 7.8}}}]}